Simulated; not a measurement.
{"formula": "Ag4PdF7", "space_group": "P1", "property": "relaxed structure and formation energy", "method": {"name": "r²SCAN", "program": "dft", "known_error": "On oxides and halides in our tests, it missed measured formation enthalpies by 0.07 eV per atom and volumes by 1% on average. Its competing phases and elements may have used any of our builds. Put on one zero, their energies agreed within 0.13 meV per atom in nine of ten, but about one magnetic run in fifty ended in another state."}, "notes": ["The hull is built from a list of measured and predicted phases of these elements, in the same method. Most of those were relaxed by a learned potential and then loosely by DFT, which in a few left the potential's cell as it was.", "In our tests the cohesive energies of 22 transition metals missed by 0.4 eV per atom on average, and a compound carries its elements' errors in proportion.", "A label such as Ag1 counts that element's sites, in the structure's order.", "The formation energy is relative to fcc Ag, fcc Pd (ferromagnetic in r²SCAN, unlike the real metal; the moments lower that metal by about 10 meV per Pd atom) and F₂ molecules.", "Our list of phases has no other structure of this formula, so none was compared.", "r²SCAN can choose the wrong magnetic order, or give one to a crystal that really has none."], "caution": "Some of these results are doubtful; see the notes after them.", "values": {"formation_energy_eV_per_atom": -1.268, "energy_above_hull_meV_per_atom": 33, "cohesive_energy_eV_per_atom": 3.08, "band_gap_eV": 0.42, "gap_is_direct": false, "least_direct_gap_eV": 0.54, "density_g_per_cm3": 6.48, "volume_Å3_per_atom": 14.32, "magnetic_order": "ferrimagnetic", "kind_of_order_is_decided_in_this_method": false, "net_moment_μB_per_formula_unit": 1.0, "dimensions_of_bonding": 3, "is_polar": true, "nearest_neighbours_Å": {"Ag–F": 2.11, "Pd–F": 2.11}, "neighbours": {"Ag1 and Ag3": "7 F at 2.33 to 2.65 Å", "Ag2": "6 F at 2.35 to 2.57 Å [distorted AgF₆ trigonal prism]", "Ag4": "6 F (4 at 2.11 to 2.17 and 2 at 2.70 to 2.73 Å) [AgF₆ octahedron, uneven bonds, angles 73 to 106°]", "Pd": "6 F at 2.11 to 2.19 Å [PdF₆ octahedron, angles 84 to 97°]", "F1 and F2": "2 Pd at 2.18 to 2.19 Å and 2 Ag at 2.37 to 2.65 Å", "F3 and F4": "5 Ag at 2.11 to 2.73 Å", "F5": "1 Pd at 2.12 Å and 4 Ag at 2.35 to 2.63 Å", "F6": "1 Pd at 2.11 Å and 3 Ag (1 at 2.14, 1 at 2.51 and 1 at 2.54 Å)", "F7": "5 Ag (1 at 2.12 and 4 at 2.39 to 2.70 Å)"}, "shortest_distances_of_other_pairs_Å": {"Ag–Ag": 3.26, "Pd–Pd": 3.26, "Ag–Pd": 3.55}, "lowest_mixture_of_other_formulas": [{"formula": "Ag2PdF5", "space_group": "C2/c", "share_of_atoms": 0.667, "formation_energy_eV_per_atom": -1.372, "structure_is_from": "Alexandria"}, {"formula": "AgF", "space_group": "P6_3/mmc", "share_of_atoms": 0.333, "formation_energy_eV_per_atom": -1.159, "structure_is_from": "our own calculations"}], "energy_above_that_mixture_meV_per_atom": 33}, "structure": {"cell": {"a": 3.258, "b": 5.767, "c": 9.693, "alpha": 72.96, "beta": 81.81, "gamma": 83.55}, "sites": [["Ag", "1a", 0, 0, 0], ["Ag", "1a", 0.0721, 0.5686, 0.8119], ["Ag", "1a", 0.3186, 0.8503, 0.3872], ["Ag", "1a", 0.6452, 0.4347, 0.184], ["Pd", "1a", 0.6856, 0.211, 0.6048], ["F", "1a", 0.1483, 0.4775, 0.5658], ["F", "1a", 0.2242, 0.9471, 0.6417], ["F", "1a", 0.3614, 0.1584, 0.1388], ["F", "1a", 0.5274, 0.678, 0.9733], ["F", "1a", 0.5933, 0.2394, 0.8202], ["F", "1a", 0.7556, 0.1856, 0.3901], ["F", "1a", 0.9366, 0.6956, 0.2447]], "relaxed_in": "r²SCAN", "before_relaxation": {"source": "a calculated one from the Alexandria database", "space_group": "Cm", "cell": {"a": 11.522, "b": 3.335, "c": 10.182, "beta": 107.8}, "sites": [["Ag", "2a", 0, 0, 0], ["Ag", "2a", 0.1228, 0, 0.4038], ["Ag", "2a", 0.3037, 0, 0.1818], ["Ag", "2a", 0.6958, 0, 0.8258], ["Pd", "2a", 0.9067, 0, 0.574], ["F", "2a", 0.0325, 0, 0.7665], ["F", "2a", 0.297, 0, 0.6125], ["F", "2a", 0.3423, 0, 0.9293], ["F", "2a", 0.5114, 0, 0.5265], ["F", "2a", 0.6563, 0, 0.0649], ["F", "2a", 0.78, 0, 0.3821], ["F", "2a", 0.958, 0, 0.2204]]}}, "notes_on_the_results": {"notes": ["DFT reaches this structure both by itself and after a learned potential has taken the relaxation's first steps. No distortion of lower symmetry was looked for, except any that an order of spins or orbitals brings, so the crystal may be unstable against one.", "The crystal's relaxation began in space group Cm with 12 atoms in the primitive cell, and didn't keep that symmetry.", "Through its 6 to 7 F, each Ag shares faces with 0 to 2 Ag, edges with 5 to 8 Ag and 0 to 2 Pd, and corners with 2 to 6 Ag and 1 to 2 Pd. Through its 6 F, Pd shares edges with 4 Ag and 2 Pd, and corners with 7 Ag.", "The AgF in the mixture lies 20 meV per atom below a measured form, which is in space group Fm-3m (COD 9008598).", "The magnetic order is undecided, since the lowest states are too close to rank with confidence.", "The gap depends on the order: in r²SCAN and on the same k-points, another state, with opposed spins and no net moment, has a gap that is 0.12 eV wider.", "The band gap is indirect, from the zone-boundary point k = (0.5, 0, 0) to a point near k = (−0.1, 0.18, 0.16). Both edges of the gap belong to the majority spin. The least direct gap within one spin lies at the zone-boundary point k = (0.5, 0.5, 0.5). Here k is in the reciprocal axes of the conventional cell.", "Without a U, the gap in r²SCAN of a compound with moments on an open d shell can be several times too narrow."]}, "run_times": {"relaxation_and_ground_state": ["The learned potential PET-MAD, first guess at the structure, which DFT may not use (12 atoms): 11 s on 4 vCPUs (Intel Xeon).", "r²SCAN single point, 3 runs (12 atoms): from 19 s (160 k-points, light settings) to 29 s (81 k-points, spin-polarised) on 4 vCPUs, summing to 75 s.", "r²SCAN single point, 36 runs (spin-polarised): from 11 s (12 atoms, 160 k-points, light settings) to 3.8 min (48 atoms, 192 k-points) on 16 vCPUs (AMD EPYC), summing to 20 min.", "r²SCAN relaxation, 8 runs (spin-polarised): from 14 s (12 atoms, 108 k-points, 2 steps) to 10 min (48 atoms, 192 k-points, 6 steps) on 16 vCPUs (AMD EPYC), summing to 22 min.", "r²SCAN single point, 5 runs (spin-polarised, light settings): from 23 s (12 atoms, 200 k-points) to 2.0 min (48 atoms, 48 k-points) on 16 vCPUs (AMD EPYC), summing to 4.6 min.", "r²SCAN single point with band energies, 2 runs (12 atoms, 240 k-points, spin-polarised): 41 s (bands at 60 k-points) and 80 s (bands at 410 k-points) on 16 vCPUs (AMD EPYC).", "Together these used 13 vCPU-hours."]}}